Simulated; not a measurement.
{"formula": "Cu2HfTe2Se", "space_group": "C2/m", "property": "large polarons", "method": {"name": "r²SCAN, by Fröhlich's model and Feynman's solution of it, from the band masses, the Born charges and the vibrations at Γ", "program": "dft", "known_error": "In our tests on six simple semiconductors and halides, the electrons' coupling lay within 20% of the value that follows from measurements in five (listed by Devreese, arXiv:cond-mat/0004497) and was half of it in CuCl (whose measured phonon we took from memory), and holes, edges of d or f bands and compounds of Pb, Bi or Po weren't tested."}, "notes": ["Spin–orbit coupling is left out. Where an edge is made of the levels of Hf or Te or Se, other than s levels, it can change that carrier's mass severalfold, and the other values change with the mass.", "Masses are in electron masses, at the polar phonons' energy from each band edge, and α is the Fröhlich coupling. The model leaves out short-range forces, which can trap a carrier whatever its α.", "Here k is in the reciprocal vectors of the cell that is given.", "The remaining notes are on the crystal's structure and ground state.", "r²SCAN puts Cu's and Ag's filled d levels too high, so such a compound's gap is typically 0.6 to 1.1 eV too narrow, and can close."], "caution": "Some of these results are doubtful; see the notes after them.", "values": {"electron_frohlich_coupling": 0.5, "electron_polaron_binding_meV": 9.6, "electron_polaron_mass_m_e": 1.1, "hole_frohlich_coupling": 0.293, "hole_polaron_binding_meV": 5.6, "hole_polaron_mass_m_e": 0.35, "mean_longitudinal_polar_phonon_meV": 19}, "structure": {"cell": {"a": 19.885, "b": 4.021, "c": 7.238, "beta": 98.39}, "sites": [["Cu", "4i", 0.0451, 0, 0.1569], ["Cu", "4i", 0.287, 0, 0.5761], ["Hf", "4i", 0.3579, 0, 0.9488], ["Te", "4i", 0.2498, 0, 0.2166], ["Te", "4i", 0.419, 0, 0.6294], ["Se", "4i", 0.083, 0, 0.854]], "relaxed_in": "r²SCAN", "starting_structure": "a calculated one from the Open Quantum Materials Database"}, "ground_state": {"method": "r²SCAN", "program": "dft", "energy_above_hull_meV_per_atom": 14, "magnetic_order": "none"}, "notes_on_the_results": {"notes": ["ε∞ is 11.50 and ε₀ is 14.7, and 1/ε∞ − 1/ε₀, as a mean over directions, is 0.0174. The longitudinal polar modes that screen most lie between 10 and 24 meV.", "Electrons, at the zone-boundary point k = (0, 0, 0.5): the conductivity mass is 0.98, and α uses ⟨√m⟩² = 1.3. Summed over the polar modes, α is 0.50, and with a mean phonon of 19 meV the length √(ħ/2mω) is 12.4 Å. The polaron is bound by 9.6 meV, and its mass is 1.1. With the band's anisotropy, the coupling is taken to add to the polaron's mass as α = 0.74 would in a round band. By direction and band, the masses run from about 0.44 to 5.0 or more, so one mass stands for them only roughly.", "Holes, at Γ: the conductivity mass is 0.32, and α uses ⟨√m⟩² = 0.45. Summed over the polar modes, α is 0.29, and with a mean phonon of 19 meV the length √(ħ/2mω) is 21.1 Å. The polaron is bound by 5.6 meV, and its mass is 0.35. With the band's anisotropy, the coupling is taken to add to the polaron's mass as α = 0.46 would in a round band. By direction and band, the masses run from about 0.13 to 1.3 or more, so one mass stands for them only roughly.", "With so narrow a calculated gap, ε∞ and a light band's mass can be far off, and the polarons' values with them."]}, "run_times": {"this_property": ["r²SCAN DFPT Γ-point phonons, permittivity and Born charges with their ground state (12 atoms, 135 k-points, 375-point k-mesh for the density and further k-points of its own for the field's response): 5.8 min on 16 vCPUs (AMD EPYC).", "r²SCAN single point with band energies, 2 runs (12 atoms, 96 k-points, bands at 105 k-points): 18 to 27 s each on 16 vCPUs (Intel Xeon).", "Together these used 1.7 vCPU-hours."]}}